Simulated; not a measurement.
{"formula": "Zr2Au3Zn5", "space_group": "Cmc2_1", "property": "magnetic ground state among collinear orders", "method": {"name": "r²SCAN", "program": "dft", "known_error": "On metals with no moment on V to Ni or in an f shell in our tests, it told rightly whether a magnet has a net moment or is an antiferromagnet in 4 of 7, gave moments to 7 of 18 that have no magnetic order, and made weak magnets' moments several times too large. Its competing phases and elements may have used any of our builds. Put on one zero, their energies agreed within 0.13 meV per atom in nine of ten, but about one magnetic run in fifty ended in another state."}, "notes": ["The moments are spins alone, and a site's is that within a sphere whose radius is about 0.4 of its atom's shortest bond.", "A label such as Zr1 counts that element's sites, in the structure's order.", "The values with spin–orbit coupling rest on a further run, with no atom moved and the spins started along c. All the others leave it out.", "The polarisation is averaged over about 0.1 eV."], "caution": "Some of these results are doubtful; see the notes after them.", "structure": {"cell": {"a": 4.327, "b": 24.676, "c": 6.405}, "sites": [["Zr", "4a", 0, 0.0096, 0.0094], ["Zr", "4a", 0, 0.3266, 0], ["Au", "4a", 0, 0.105, 0.2888], ["Au", "4a", 0, 0.2721, 0.4875], ["Au", "4a", 0, 0.4481, 0.2216], ["Zn", "4a", 0, 0.1072, 0.7042], ["Zn", "4a", 0, 0.2047, 0.1914], ["Zn", "4a", 0, 0.2052, 0.7869], ["Zn", "4a", 0, 0.3755, 0.5173], ["Zn", "4a", 0, 0.4494, 0.8043]], "relaxed_in": "r²SCAN", "starting_structure": "a calculated one from the Alexandria database"}, "values": {"magnetic_order": "ferromagnetic", "kind_of_order_is_decided_in_this_method": false, "net_moment_μB_per_formula_unit": 0.37, "magnetisation_T": 0.025, "site_moments_μB": {"Zr1": 0.22}, "spin_polarisation_at_fermi_level_percent": 1, "with_spin_orbit": {"sizes_of_spin_moments_μB": {"Zr": {"from": 0.01, "to": 0.22}}, "net_spin_moment_μB_per_formula_unit": 0.37}, "without_it_on_the_same_k_points": {"sizes_of_spin_moments_μB": {"Zr": {"from": 0.01, "to": 0.23}}, "net_spin_moment_μB_per_formula_unit": 0.4}, "list_of_orders": [{"order": "spins opposed in none of the Zr1–Zr1 pairs at 4.32 Å and all at 12.51 Å", "energy_meV_per_magnetic_atom": -0.7}, {"order": "parallel spins", "energy_meV_per_magnetic_atom": 0}, {"order": "spins opposed in all of the Zr1–Zr1 pairs at 4.32 Å and half at 12.51 Å", "energy_meV_per_magnetic_atom": 4.3}, {"order": "no moments", "energy_meV_per_magnetic_atom": 9.5}]}, "ground_state": {"method": "r²SCAN", "program": "dft", "energy_above_hull_meV_per_atom": 28}, "notes_on_the_results": {"notes": ["By their coarse meshes of k-points, the list's energies can be several meV off.", "The magnetic order is undecided, since the lowest states are too close to rank with confidence. One of them has opposed spins and no net moment, and the values are for another. DFT often gives a metal weak moments that the real one lacks, so this one's may not be real.", "This is the lowest state found from nine collinear starts. The list's distances and energies, per magnetic atom, are from rougher runs with fewer k-points, on the structure relaxed from parallel spins. With the two compared states relaxed and with the full k-points, the best other state lies 0.6 meV per magnetic atom higher. The atoms that count as magnetic here are half of the Zr."]}}